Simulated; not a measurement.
{"material": "amorphous Ta₂O₅", "defect": "As in place of Ta", "method": "These results are calculated by density functional theory, in the hybrid HSE06 unless a key names another functional. The film is modelled by 6 periodic cells, with no surface, which were chosen from 8 for a low energy and a wide gap. First the learned potential PET-MAD-S 1.6 quenched them from the melt at about 70 K/ps, with springs to keep hot anions from pairing. r²SCAN then aged each by keeping whichever of over 100 local disturbances lowered it, and r²SCAN+rVV10 relaxed it to zero stress. Plain r²SCAN then relaxed its atoms once more. Each site is a random Ta atom of a cell. The film only relaxes about the defect, and isn't melted or annealed with it, so an impurity that was there during growth may be bonded otherwise. Our plane-wave PAW DFT code relaxed each charge at fixed volume and spin, first in r²SCAN (500 eV) from distorted starts and from the neighbouring charges' structures, and then in HSE06 (450 eV) from the best of those, at Γ. Spin–orbit coupling and zero-point motion are left out. Charged cells have Kumagai and Oba's correction, and vertical levels that of Gake et al., both in our own code, with the film's dielectric constants from perturbation theory in r²SCAN, at Γ in one to three of its cells.", "known_error": "In our tests, mostly on vacancies, H and main-group guests in oxides and nitrides, a site's thermodynamic level in HSE06 moved by 0.05 eV in VASP at the same structures (root mean square), by 0.2 in a cell four times as large, and by 0.2 with 60% more starts, which moved a mean of six sites by 0.1. Most hardly moved, and a few by 1 eV or more. Those starts moved HSE06's vertical levels by 0.4 eV, and formation energies in both HSE06 and r²SCAN by 0.2, apart from two sites in Si₃N₄. Where we compared them, HSE06's gaps of such cells lay from about 1.5 eV under measured ones (SiO₂ and AlN) to about 1 over (Nb₂O₅), so whether a level near an edge is in a real film's gap isn't settled.", "check_against_measurements": "In HSE06, eleven vertical levels in amorphous oxides were 0.9 eV from measured absorption, photoemission and detrapping energies (root mean square), which misses our bar of 0.6, though an absorption also has the attraction that these leave out. The error in a change was 1.2 eV, against 2.1 for predicting none. HSE06's thermodynamic levels in two silicate glasses failed against redox potentials in melts: under 80% of pairs were in order, and changes were worse than predicting none. A melt compensates each charge and these cells don't, and the errors follow the defect's charge, by about 1 eV for each unit.", "definitions": "A level is the Fermi level at which two relaxed charges are equal in energy, whatever barrier lies between them. A vertical level keeps the atoms of its first charge, and has no attraction between electron and hole. Each method's edges are its own highest filled and lowest empty levels of the same cell with nothing added. They can be tail states, and they and the film's own traps can lie on the miscoordinated atoms that a fast quench leaves. U is the level at which a charge gains an electron less that at which it loses one. It is given only at sites where every carrier is on or beside the defect, and the spin on the As changes in both steps with no bond between anions made or broken, so its mean needn't be the difference of the mean levels. A carrier counts as spread if under about half of it lies in a sphere of 15 atoms' volume. So small a cell can't hold a shallow, hydrogen-like state. A state with no unpaired electron is spin-restricted. Each method has its own state of each charge, which is the lowest that it found, except that one with a spread carrier has to be 0.7 eV lower to count, and one with a carrier trapped elsewhere 0.5 eV. Charges that weren't tried can be lower, as the film itself can trap further carriers. A bond is any contact within 0.45 Å of the covalent radii's sum that no third atom bridges at over 80°. Formation energies have the Fermi level at the method's own valence edge, and exchange atoms with black As and bcc Ta. They leave out what the glass itself gained, where undoing the defect shows a gain. If the As held all the change, its formal valence would be the charge plus 5. An atom's spin or share is that in its Voronoi cell.", "charges_tried": ["+1", "0", "−1", "−2"], "site": "2 of 6", "place_angstrom": [7.82, 4.61, 3.48], "bonds_of_the_Ta_that_was_there_in_r2scan": "O at 1.81, O at 1.83, O at 1.96, O at 2.04, O at 2.07, O at 2.75 Å", "the_host_cells_atoms_by_number_of_bonds_in_r2scan": {"O": {"2": 39, "3": 36}, "Ta": {"5": 3, "6": 19, "7": 7, "8": 1}}, "structure_before_relaxing_made_from_the_r2scan_host": {"lattice_angstrom": [[10.972, 0.326, 0.178], [0.326, 10.692, 0.306], [0.178, 0.302, 11.403]], "positions_angstrom": {"O1": [9.12, 1.11, 5.41], "O2": [6.64, 9.66, 9.04], "O3": [6.94, 6.23, 7.43], "O4": [2.41, 11.3, 6.2], "O5": [-0.69, 6.85, 5.86], "O6": [0.71, 10.57, 8.87], "O7": [4.7, 2.61, 10.35], "O8": [5.0, 7.22, 8.99], "O9": [5.05, 10.96, 4.93], "O10": [4.13, 5.21, 5.41], "O11": [1.78, 2.2, 9.85], "O12": [7.24, 2.14, 0.61], "O13": [6.12, 8.64, 3.87], "O14": [2.3, 6.56, 7.61], "O15": [3.1, 6.68, 10.69], "O16": [1.21, -0.17, 0.06], "O17": [9.2, 5.9, 4.28], "O18": [11.85, 8.94, 10.78], "O19": [10.72, 2.73, 11.84], "O20": [6.11, 3.66, 3.48], "O21": [3.36, 7.73, 4.37], "O22": [10.75, 1.38, 3.61], "O23": [0.74, 7.41, 3.54], "O24": [1.09, 4.45, 0.43], "O25": [10.9, 8.22, 8.24], "O26": [6.83, 5.93, 4.72], "O27": [7.34, 10.65, 6.46], "O28": [9.76, 2.86, 9.66], "O29": [2.49, 4.42, 9.53], "O30": [5.36, 8.13, 11.57], "O31": [5.08, 6.54, 2.51], "O32": [4.83, 9.87, 7.11], "O33": [9.37, 0.71, 1.64], "O34": [8.5, 4.32, 6.14], "O35": [7.92, 8.31, 6.05], "O36": [9.06, 9.84, 4.25], "O37": [0.17, 4.16, 8.31], "O38": [1.68, 2.04, 1.8], "O39": [10.62, 2.53, 6.91], "O40": [9.73, 5.13, 11.0], "O41": [7.64, 4.14, 8.94], "O42": [5.32, 7.67, 6.09], "O43": [-1.21, 10.54, 10.7], "O44": [2.3, 7.06, 1.43], "O45": [9.37, 5.84, 7.84], "O46": [1.03, 5.11, 5.94], "O47": [9.27, 8.24, 10.52], "O48": [0.05, 4.51, 2.79], "O49": [8.17, 2.11, 7.61], "O50": [3.13, 0.96, 8.37], "O51": [4.05, 9.06, 2.14], "O52": [7.53, 6.54, 10.31], "O53": [1.52, 9.93, 2.88], "O54": [2.13, 5.14, 3.78], "O55": [3.35, 3.11, 3.4], "O56": [2.87, 3.1, 7.06], "O57": [10.34, 6.9, 1.13], "O58": [4.72, 1.64, 1.7], "O59": [1.23, 2.74, 4.7], "O60": [5.44, 5.37, 10.97], "O61": [3.26, 9.29, 9.56], "O62": [6.61, 10.23, 1.36], "O63": [3.38, 4.55, 1.39], "O64": [5.05, 10.72, 10.9], "O65": [4.38, 2.5, 5.35], "O66": [4.72, 4.62, 8.47], "O67": [7.19, 1.25, 9.94], "O68": [7.52, 7.62, 1.45], "O69": [7.94, 5.13, 1.75], "O70": [11.21, 10.17, 6.13], "O71": [0.66, 6.06, 9.71], "O72": [6.82, 1.14, 3.43], "O73": [8.72, 3.01, 3.49], "O74": [9.09, 10.19, 8.16], "O75": [5.35, 1.66, 7.69], "Ta76": [2.46, 8.34, 2.86], "Ta77": [4.45, 6.31, 12.17], "Ta78": [5.12, 9.08, 9.89], "Ta79": [0.24, 5.82, 4.24], "Ta80": [0.33, 6.09, 7.58], "Ta81": [2.77, 3.79, 5.21], "Ta82": [5.98, 8.61, 1.94], "Ta83": [0.95, 6.64, -0.04], "Ta84": [8.39, 6.34, 6.15], "Ta85": [1.78, 3.88, 2.24], "Ta86": [0.42, 0.71, 1.55], "Ta87": [5.6, 1.16, 0.05], "Ta88": [11.29, 4.23, 10.46], "Ta89": [8.83, 1.56, -0.27], "Ta90": [9.37, 9.85, 6.15], "Ta91": [8.78, 6.74, 11.74], "Ta92": [8.68, 1.03, 3.46], "Ta93": [0.26, 1.14, 5.36], "Ta94": [10.26, 9.46, 9.58], "Ta95": [5.11, 2.06, 3.51], "Ta96": [3.45, 2.87, 8.94], "Ta97": [7.32, 11.47, 8.37], "Ta98": [3.45, 6.04, 8.92], "Ta99": [6.5, 5.53, 9.11], "Ta100": [6.09, 9.38, 5.7], "Ta101": [3.84, 0.93, 6.44], "Ta102": [4.97, 6.63, 4.59], "Ta103": [2.15, 10.82, 9.91], "Ta104": [9.28, 3.69, 7.79], "As105": [7.82, 4.61, 3.48]}}, "gap_in_hse06_ev": 4.84, "gap_in_r2scan_ev": 3.73, "levels": [{"charges": "+1/0", "above_valence_edge_in_hse06_ev": 0.76, "below_conduction_edge_in_hse06_ev": 4.08, "above_valence_edge_in_r2scan_ev": 0.02, "notes_on_hse06": ["Here the spin changes on the atoms beside the As, and hardly on the As itself."]}, {"charges": "0/−1", "above_valence_edge_in_hse06_ev": 3.57, "below_conduction_edge_in_hse06_ev": 1.27, "above_valence_edge_in_r2scan_ev": 2.64}, {"charges": "−1/−2", "above_valence_edge_in_hse06_ev": 2.11, "below_conduction_edge_in_hse06_ev": 2.74, "above_valence_edge_in_r2scan_ev": 1.4}, {"charges": "0/−2", "above_valence_edge_in_hse06_ev": 2.84, "below_conduction_edge_in_hse06_ev": 2.0, "above_valence_edge_in_r2scan_ev": 2.02}], "vertical_levels": [{"from_charge": "+1", "to_charge": "0", "above_valence_edge_in_hse06_ev": 2.66, "below_conduction_edge_in_hse06_ev": 2.19}, {"from_charge": "−1", "to_charge": "0", "above_valence_edge_in_hse06_ev": 1.01, "below_conduction_edge_in_hse06_ev": 3.84}, {"from_charge": "−1", "to_charge": "−2", "above_valence_edge_in_hse06_ev": 3.59, "below_conduction_edge_in_hse06_ev": 1.26}, {"from_charge": "−2", "to_charge": "−1", "above_valence_edge_in_hse06_ev": 0.91, "below_conduction_edge_in_hse06_ev": 3.94}], "u_by_charge_in_hse06_ev": {"−1": -1.47}, "states_in_hse06": [{"charge": "+1", "unpaired_electrons": 1, "carriers": "on or beside the defect", "lowest_of_the_charges_tried_at_fermi_levels": "below 0.76 eV", "formation_energy_in_r2scan_ev": 6.93, "correction_included_in_hse06_ev": -0.04, "bonds_of_the_added_As": "O at 1.68, O at 1.71, O at 1.81, O at 1.83, O at 1.94 Å", "atoms_with_most_spin": [{"atom": "O34", "spin": 0.9, "from_the_added_atom_angstrom": 2.7, "bonds": "Ta at 2.18, Ta at 2.19 Å"}], "other_minima": [{"uncorrected_energy_over_this_in_hse06_ev": -0.22, "unpaired_electrons": 1, "carriers": "some trapped elsewhere in the film"}, {"uncorrected_energy_over_this_in_hse06_ev": 0.46, "unpaired_electrons": 1}], "unpaired_electrons_tried_in_either_method": [1], "starts": {"HSE06": 4, "r²SCAN": 10}, "largest_force_ev_per_angstrom": 0.04, "relaxed_positions_of_atoms_that_moved_over_0.15_angstrom": {"O17": [9.2, 5.54, 4.45], "O26": [6.92, 5.88, 4.56], "O34": [8.13, 4.21, 6.21], "O39": [10.59, 2.71, 6.79], "O45": [9.43, 5.64, 7.63], "O69": [7.99, 5.2, 1.97], "O73": [8.65, 3.16, 3.59], "Ta92": [8.69, 1.18, 3.5], "Ta104": [9.32, 3.6, 7.93]}}, {"charge": "0", "unpaired_electrons": 0, "lowest_of_the_charges_tried_at_fermi_levels": "above 0.76 eV and below 2.84 eV", "formation_energy_in_r2scan_ev": 6.95, "bonds_of_the_added_As": "O at 1.67, O at 1.70, O at 1.80, O at 1.87, O at 1.88 Å", "unpaired_electrons_tried_in_either_method": [0], "starts": {"HSE06": 2, "r²SCAN": 11}, "largest_force_ev_per_angstrom": 0.027, "relaxed_positions_of_atoms_that_moved_over_0.15_angstrom": {"O2": [6.77, 9.66, 9.13], "O5": [-0.66, 6.68, 5.84], "O9": [4.88, 10.56, 5.11], "O10": [4.22, 5.09, 5.26], "O20": [6.14, 3.98, 3.16], "O21": [3.32, 7.6, 4.31], "O26": [6.9, 5.8, 4.61], "O32": [4.88, 9.75, 7.38], "O36": [8.88, 10.05, 4.19], "O42": [5.27, 7.5, 6.08], "O56": [3.01, 3.04, 7.01], "O58": [4.76, 1.81, 1.61], "O62": [6.48, 10.3, 1.47], "O65": [4.36, 2.29, 5.17], "O69": [8.01, 5.29, 1.87], "O72": [6.69, 1.33, 3.62], "O73": [8.56, 3.26, 3.58], "Ta90": [9.24, 9.88, 6.06], "Ta92": [8.59, 1.26, 3.53], "Ta95": [5.17, 2.43, 3.32], "Ta100": [6.01, 9.25, 5.82], "As105": [7.82, 4.78, 3.45]}}, {"charge": "−1", "unpaired_electrons": 1, "carriers": "on or beside the defect", "formation_energy_in_r2scan_ev": 9.59, "correction_included_in_hse06_ev": 0.14, "bonds_of_the_added_As": "O at 1.71, O at 1.71, O at 1.76 Å", "atoms_with_most_spin": [{"atom": "As105", "spin": 0.38}, {"atom": "O26", "spin": 0.16, "from_the_added_atom_angstrom": 2.4, "bonds": "Ta at 1.90, Ta at 2.12 Å"}, {"atom": "O69", "spin": 0.14, "from_the_added_atom_angstrom": 1.7, "bonds": "As at 1.71, Ta at 2.02 Å"}, {"atom": "O73", "spin": 0.12, "from_the_added_atom_angstrom": 1.7, "bonds": "As at 1.71, Ta at 1.98 Å"}], "unpaired_electrons_tried_in_either_method": [1], "starts": {"HSE06": 1, "r²SCAN": 13}, "largest_force_ev_per_angstrom": 0.007, "relaxed_positions_of_atoms_that_moved_over_0.15_angstrom": {"O5": [-1.0, 7.44, 6.24], "O17": [9.33, 6.17, 4.45], "O18": [11.82, 8.95, 10.96], "O20": [6.04, 3.64, 3.22], "O25": [11.18, 8.37, 8.45], "O35": [7.72, 8.32, 5.95], "O46": [0.67, 5.47, 5.92], "O55": [3.35, 2.96, 3.38], "O59": [1.22, 2.87, 4.88], "O65": [4.53, 2.49, 5.3], "O69": [7.83, 5.0, 1.63], "O73": [8.66, 3.05, 3.28], "Ta79": [0.22, 5.78, 4.09], "Ta80": [0.23, 6.28, 7.65], "Ta81": [2.91, 3.7, 5.13], "As105": [7.63, 4.4, 3.22]}}, {"charge": "−2", "unpaired_electrons": 0, "carriers": "on or beside the defect", "lowest_of_the_charges_tried_at_fermi_levels": "above 2.84 eV", "formation_energy_in_r2scan_ev": 10.99, "correction_included_in_hse06_ev": 0.37, "bonds_of_the_added_As": "O at 1.74, O at 1.77, O at 1.86 Å", "unpaired_electrons_tried_in_either_method": [0, 2], "starts": {"HSE06": 1, "r²SCAN": 17}, "largest_force_ev_per_angstrom": 0.036, "relaxed_positions_of_atoms_that_moved_over_0.15_angstrom": {"O5": [-1.04, 7.5, 6.33], "O6": [0.72, 10.64, 9.02], "O17": [9.34, 6.32, 4.49], "O18": [11.83, 8.97, 10.98], "O20": [6.08, 3.56, 3.12], "O25": [11.26, 8.41, 8.45], "O26": [6.77, 6.14, 4.93], "O34": [8.57, 4.44, 6.22], "O35": [7.69, 8.37, 5.99], "O42": [5.11, 7.78, 6.09], "O46": [0.64, 5.54, 5.91], "O55": [3.34, 2.95, 3.36], "O56": [3.02, 3.05, 6.99], "O58": [4.72, 1.49, 1.64], "O59": [1.21, 2.89, 4.88], "O65": [4.55, 2.5, 5.28], "O69": [7.83, 4.92, 1.45], "O70": [11.18, 10.3, 6.22], "O73": [8.63, 2.9, 2.98], "Ta79": [0.21, 5.81, 4.08], "Ta80": [0.22, 6.32, 7.65], "Ta81": [2.93, 3.71, 5.11], "Ta95": [5.17, 1.97, 3.4], "As105": [7.74, 4.39, 3.13]}}]}